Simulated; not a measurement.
{"formula": "LaInAl", "space_group": "P-6m2", "property": "optical response and colour of a metal", "method": {"name": "r²SCAN", "program": "dft", "known_error": "In our tests on 21 metals, its reflectance near 633 nm missed the measured one by 4 percentage points in the median, but by 19 to 28 in copper, TiN and AuAl₂, and in an earlier test by 38 in VN."}, "notes": ["The spectrum is that of independent particles, without local fields or spin–orbit coupling. The free electrons' damping isn't calculated, but taken as 0.1 eV. The transitions between bands are smeared by 0.1 eV, and their lifetimes, which would smooth peaks and dips, are left out.", "A reflectance is a flat surface's at normal incidence, and the colour is that of its mirror reflection in daylight. They and ε are means over polarisations. The film is free-standing and has that mean ε, and the sunlight is AM1.5G. The sphere is far smaller than the wavelength, and a value for a range is a mean over photon energy. The dip is the lowest clear local minimum from 390 to 750 nm, and its place is only rough.", "r²SCAN misplaces the f levels of La, so the transitions from or to them are unreliable.", "The lowest plasmon is taken as the first energy at which ε₁ rises through zero with an ε₂ under 2, or under 5 if that zero is sharp. The strongest peak of energy loss can lie far higher. Over 8 eV ε₁ often grazes zero, so the plasmon can be many eV wide, and another zero could have counted. Its energy hasn't been tested against measurement."], "caution": "The crystal's structure or ground state is in some doubt; see the notes after the results.", "values": {"unscreened_plasma_energy_of_free_electrons_eV": 3.66, "least_unscreened_plasma_energy_over_polarisations_eV": 3.16, "polarisation_of_plasmon_and_onset": "across c", "lowest_plasmon_eV": 12.05, "interband_onset_eV": null, "reflectance_percent": {"450 nm": 45, "550 nm": 44, "633 nm": 47, "650 nm": 47}, "permittivity_at_633_nm": {"ε1": 3.1, "ε2": 16}, "dip_in_reflectance": {"wavelength_nm": 520, "reflectance_percent": 43}, "interband_ε2": {"0.5 eV": 11, "0.75 eV": 9.1, "1 eV": 14, "1.25 eV": 21, "1.5 eV": 25, "2 eV": 15, "3 eV": 14, "5 eV": 9.4}, "colour_CIELAB": {"L*": 73, "a*": 2, "b*": -1, "C*": 3}, "sunlight_absorbed_by_an_opaque_piece_percent": 51, "daylight_through_a_10_nm_film_percent": 30, "width_of_hyperbolic_range_eV": 0.0, "absorption_of_a_small_sphere_in_water_um2_per_um3": {"400 to 700 nm": 15, "700 to 1350 nm": 5.3}, "mean_interband_ε2_from_800_to_2500_nm": 16}, "structure": {"cell": {"a": 4.597, "c": 4.516}, "sites": [["La", "1a", 0, 0, 0], ["In", "1d", "1/3", "2/3", 0.5], ["Al", "1f", "2/3", "1/3", 0.5]], "relaxed_in": "r²SCAN", "starting_structure": "a calculated one from the Alexandria database"}, "ground_state": {"method": "r²SCAN", "program": "dft", "energy_above_hull_meV_per_atom": 18, "magnetic_order": "none"}, "notes_on_the_results": {"notes": ["The free electrons' plasma energy is 3.66 eV (3.9 across c and 3.2 along c). The plasmon is given for light polarised across c, where the crystal conducts best. That polarisation's ε₁ first rises through zero at 0.73 eV, but with an ε₂ of 13 that is too damped to count as a plasmon. The lowest zero that is sharp, or has little loss, is the plasmon at 12.05 eV.", "Up to 8 eV, the mean ε₂ of the transitions between bands has a local peak of 28 at 1.4 eV. For light polarised across c, the ε₂ of the transitions between bands is already over 1 at 0.3 eV, the lowest energy that is looked at, so no onset is given. A clear window, in which it stays under 1 just above the plasmon, is looked for only where the plasmon lies under 5 eV.", "The absorption of a small sphere of it in water has no strong, clear peak between 0.5 and 5 eV, but rises to 54 μm² per μm³ by 5 eV. The sphere's plasmon needs ε₁ near −3.5 and a small ε₂.", "From 2.91 eV to 3.64 eV, ε₁ is negative for one polarisation and positive for another, and that is the widest of several such stretches. But to count as hyperbolic it has to be larger in size than ε₂ in both, and no such range is 0.05 eV wide. Within that stretch it comes nearest at 3.24 eV, where ε is −2.7 + 12i across c and 4.3 + 12i along c.", "The remaining notes are on the crystal's structure and ground state.", "The crystal's relaxation moved far from the starting structure."]}, "run_times": {"this_property": ["r²SCAN single point with independent-particle optics (3 atoms, 10×10×10 k-mesh, 50 bands, k·p interpolation between the k-points): 43 s on 4 vCPUs (Intel Xeon)."]}}